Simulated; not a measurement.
{"formula": "Y2RuO6", "space_group": "P2_1/c", "property": "magnetic ground state among collinear orders", "method": {"name": "r²SCAN", "program": "dft", "known_error": "On insulators without a U in our tests, it told rightly whether a magnet has a net moment or is an antiferromagnet in 124 of 135, missed measured ordered moments by 0.4 μB on average, and gave an order to 9 of 22 that really have none. Its competing phases and elements may have used one too. Put on one zero, their energies agreed within 0.13 meV per atom in nine of ten, but about one magnetic run in fifty ended in another state."}, "notes": ["The moments are spins alone, and a site's is that within a sphere whose radius is about 0.4 of its atom's shortest bond. That holds only a third to three quarters of a 4d or 5d ion's spin.", "A label such as O1 counts that element's sites, in the structure's order."], "caution": "Some of these results are doubtful; see the notes after them.", "structure": {"cell": {"a": 5.336, "b": 5.832, "c": 8.641, "beta": 121.14}, "sites": [["Y", "4e", 0.3015, 0.0948, 0.7595], ["Ru", "2a", 0, 0, 0], ["O", "4e", 0.083, 0.0592, 0.2358], ["O", "4e", 0.2207, 0.7245, 0.0792], ["O", "4e", 0.3561, 0.1647, 0.056]], "relaxed_in": "r²SCAN", "starting_structure": "a calculated one from the Alexandria database"}, "values": {"magnetic_order": "antiferromagnetic", "kind_of_order_is_decided_in_this_method": true, "net_moment_μB_per_formula_unit": 0.0, "site_moments_μB": {"Ru": [1.01, -1.01], "O1": [0.07, -0.07], "O2": [0.05, -0.05], "O3": [0.13, -0.13]}, "list_of_orders": [{"order": "the ground state's order (spins opposed in none of the Ru–Ru pairs at 5.21 Å, all at 5.34 Å and none at 5.83 Å)", "energy_meV_per_magnetic_atom": -5.2}, {"order": "spins opposed in half of the Ru–Ru pairs at 5.21 Å, all at 5.34 Å and none at 5.83 Å", "energy_meV_per_magnetic_atom": -4.0}, {"order": "spins opposed in half of the Ru–Ru pairs at 5.21 Å, all at 5.34 Å and all at 5.83 Å", "energy_meV_per_magnetic_atom": -3.5}, {"order": "spins opposed in all of the Ru–Ru pairs at 5.21 Å, all at 5.34 Å and none at 5.83 Å", "energy_meV_per_magnetic_atom": -2.4}, {"order": "parallel spins", "energy_meV_per_magnetic_atom": 0}]}, "ground_state": {"method": "r²SCAN", "program": "dft", "energy_above_hull_meV_per_atom": 85}, "notes_on_the_results": {"notes": ["By their coarse meshes of k-points, the list's energies can be several meV off.", "Spins are parallel out to 5.21 Å, and opposed in all of the Ru–Ru pairs at 5.34 Å and in all at 5.64 Å. The spins form alternating (100) layers, 4.6 Å apart.", "This is the lowest state found from 11 collinear starts. The list's distances and energies, per Ru, are from rougher runs with fewer k-points, on the structure relaxed from parallel spins. With the full k-points, and relaxed only where that promised a gain, this state lies 5.3 meV per Ru below parallel spins. Relaxing this order promised next to no gain, so its structure is the one to which the parallel start relaxed. The list leaves out further states, from +1.3 up.", "Without a U, the gap in r²SCAN of a compound with moments on an open d shell can be several times too narrow.", "The ground state leaves out spin–orbit coupling, which is strong on Ru, and can change or remove the moments, and with them the order and any gap."]}}